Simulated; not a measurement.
{"formula": "C4H8O2S2", "space_group": "P2_1/c", "property": "Bader charges", "method": {"name": "r²SCAN+rVV10, with Bader's analysis of the density", "program": "our DFT code", "known_error": "In our tests on over 100 crystals, our DFT code's and VASP's mean charges of an element differed by 0.01 e in the median, and by about 0.3 e at most, in perchlorates, where our DFT code's match a calculation with all the electrons."}, "notes": ["A Bader charge is not an oxidation state: in a salt it's usually smaller, and in an alloy it also counts how the atoms share the space.", "Our own script averages the atoms' charges, and gives any maximum of the density on a bond between two like atoms of a non-metal or metalloid to those atoms.", "The remaining notes are on the crystal's structure and ground state.", "In a crystal of molecules, the gap in r²SCAN+rVV10 was typically 35 to 45% narrower than by G₀W₀ in our tests."], "values": {"mean_charges_e": {"C": -0.16, "H": 0.1, "O": -1.34, "S": 1.26}, "mean_basin_volumes_Å3": {"C": 9.3, "H": 5.6, "O": 16.9, "S": 17.2}}, "structure": {"cell": {"a": 6.244, "b": 6.312, "c": 8.949, "beta": 119.26}, "sites": [["C", "4e", 0.1211, 0.2221, 0.0605], ["C", "4e", 0.2752, 0.0258, 0.1379], ["H", "4e", 0.1115, 0.2309, 0.4398], ["H", "4e", 0.1903, 0.1461, 0.6509], ["H", "4e", 0.2591, 0.5368, 0.7459], ["H", "4e", 0.4677, 0.0596, 0.1788], ["O", "4e", 0.1791, 0.593, 0.326], ["S", "4e", 0.1938, 0.6893, 0.4852]], "relaxed_in": "r²SCAN+rVV10", "starting_structure": "a measured one from the Crystallography Open Database"}, "ground_state": {"method": "r²SCAN+rVV10", "program": "our DFT code", "energy_above_hull_meV_per_atom": 204, "magnetic_order": "none"}, "notes_on_the_results": {"notes": ["The basins leave out 2% of the cell, where the density is under 0.001 electrons per bohr³."]}, "run_times": {"this_property": ["Our DFT code, r²SCAN+rVV10 single point with Bader charges (32 atoms, 120 k-points): 12 s on 16 vCPUs (AMD EPYC)."]}}